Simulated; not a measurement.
{"formula": "HgNb2O6", "space_group": "C2/m", "property": "refractive index and optical absorption", "method": {"name": "r²SCAN by independent particles, moved to HSE06's gap, without excitons, local fields, phonons or spin–orbit coupling", "program": "dft", "known_error": "In our tests on 54 crystals with direct gaps over 1.2 eV, it missed the refractive index measured below the gap by 3% on average, while Abbe numbers were about a quarter too high, and absorption near the edge was often only half the measured."}, "notes": ["If p, d or f levels of Hg form a band edge, spin–orbit coupling mixes them, which can brighten a weak or forbidden transition, though not one that parity forbids, and can shrink the spread between polarisations.", "The onsets share the error of HSE06's gap. In our tests on 25 oxides of early transition metals to which it gave 2 to 4 eV, HSE06 missed the measured gap, mostly an edge of absorption, by 0.4 eV on average, and was usually too wide.", "Coordinates of k are in the reciprocal axes of the conventional cell.", "The remaining notes are on the crystal's structure and ground state.", "The gap in r²SCAN is typically 20 to 30% too narrow, by our tests."], "values": {"refractive_index_at_long_wavelengths": 2.15, "electronic_permittivity": 4.62, "refractive_index_at_589_nm": 2.21, "refractive_index_at_589_nm_by_polarisation": {"along b": 2.11, "at 25° from c": 2.21, "at 47° from a": 2.31}, "birefringence_at_long_wavelengths": 0.183, "birefringence_at_589_nm": 0.199, "abbe_number": 27, "onset_of_direct_absorption_at_1_per_μm_eV": 4.19, "onset_above_band_gap_eV": 0.58, "onset_of_direct_absorption_at_10_per_μm_eV": 5.18, "direct_absorption_at_589_nm_per_μm": 0, "efficiency_of_an_ideal_solar_cell_0.5_μm_thick_by_direct_absorption_percent": 0.0}, "structure": {"cell": {"a": 10.091, "b": 3.851, "c": 6.837, "beta": 112.45}, "sites": [["Hg", "2a", 0, 0, 0], ["Nb", "4i", 0.1799, 0, 0.6352], ["O", "4i", 0.0125, 0, 0.6949], ["O", "4i", 0.3035, 0, 0.4346], ["O", "4i", 0.3227, 0, 0.8866]], "relaxed_in": "r²SCAN", "starting_structure": "a calculated one from the Alexandria database"}, "ground_state": {"method": "r²SCAN", "program": "dft", "energy_above_hull_meV_per_atom": 8, "magnetic_order": "none"}, "notes_on_the_results": {"notes": ["Every transition is moved up by 1.07 eV, which makes the least direct gap 4.16 eV, as in HSE06. The band gap in HSE06 is 3.62 eV, and without phonons nothing is absorbed between the two.", "The transition across r²SCAN's least direct gap, at a point near k = (0.87, 0, −0.24), is weak: its Kane energy 2|p|²/m is 0.30 eV, as a mean over polarisations. The first transition at that point whose mean Kane energy is 1 eV or more lies 1.74 eV higher.", "Some polarisation reaches 1 per μm at 4.16 eV, and at 4.59 eV all of them do, a spread of 0.42 eV. The first polarisation lies at 19° from c and the last perpendicular to the bc plane, 71° apart.", "Up to 11 eV, the mean ε₂, smoothed by 0.1 eV, has peaks of 8.7 at 6.4 eV and 5.4 at 10.5 eV.", "Spin–orbit coupling, which is left out, narrows the band gap by 0.05 eV, but hardly changes the least direct one."]}, "run_times": {"this_property": ["HSE06 single point with band energies (9 atoms, 100 k-points, bands at 3 k-points): 15 s on 16 vCPUs (AMD EPYC).", "r²SCAN single point with independent-particle optics (9 atoms, 144 k-points, 79 bands, k·p interpolation between the k-points): 57 s on 4 vCPUs (Intel Xeon).", "r²SCAN single point with independent-particle optics (9 atoms, 144 k-points, 1 k-point for the optics, 25 empty bands): 23 s on 4 vCPUs (Intel Xeon).", "Together these used 9.3 vCPU-minutes."]}}